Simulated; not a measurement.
{"formula": "SrMn3Ge2", "space_group": "P6_3/mmc", "property": "magnetic ground state among collinear orders", "method": {"name": "r²SCAN", "program": "dft", "known_error": "On metals of V to Ni other than oxides and halides in our tests, it told rightly whether a magnet has a net moment or is an antiferromagnet in 82 of 96, made strong magnets' net moments 14% too large on average, and gave moments to 13 of 22 that have no magnetic order. Its competing phases and elements may have used any of our builds. Put on one zero, their energies agreed within 0.13 meV per atom in nine of ten, but about one magnetic run in fifty ended in another state."}, "notes": ["The moments are spins alone, and a site's is that within a sphere whose radius is about 0.4 of its atom's shortest bond.", "A label such as Mn1 counts that element's sites, in the structure's order.", "The polarisation is averaged over about 0.1 eV.", "Moments that are too large can reverse the polarisation's sign, as they do in iron.", "In our tests r²SCAN made most magnetic metals' net moments too large, a few by over half. A weak moment can be several times too large, and even a large one may not be real.", "r²SCAN's large moments on Mn made several metals' volumes over 5% too large in our tests."], "caution": "Some of these results are doubtful; see the notes after them.", "structure": {"cell": {"a": 4.308, "c": 14.939}, "sites": [["Sr", "2b", 0, 0, 0.25], ["Mn", "2a", 0, 0, 0], ["Mn", "4f", "1/3", "2/3", 0.0695], ["Ge", "4f", "1/3", "2/3", 0.6085]], "relaxed_in": "r²SCAN", "starting_structure": "a calculated one from the Alexandria database"}, "values": {"magnetic_order": "ferrimagnetic", "kind_of_order_is_decided_in_this_method": true, "net_moment_μB_per_formula_unit": 3.5, "magnetisation_T": 0.34, "site_moments_μB": {"Mn1": -3.94, "Mn2": 3.67, "Ge": -0.1}, "spin_polarisation_at_fermi_level_percent": 4, "list_of_orders": [{"order": "the ground state's order (spins opposed in all of the Mn1–Mn2 pairs at 2.70 Å, none of the Mn2–Mn2 pairs at 5.25 Å and all of the Mn1–Mn2 pairs at 6.78 Å)", "energy_meV_per_magnetic_atom": -162}, {"order": "spins opposed in all of the Mn1–Mn2 pairs at 2.70 Å, all of the Mn2–Mn2 pairs at 5.25 Å and none of the Mn1–Mn2 pairs at 6.78 Å", "energy_meV_per_magnetic_atom": -158}, {"order": "spins opposed in 2/3 of the Mn1–Mn2 pairs at 2.70 Å, all of the Mn2–Mn2 pairs at 5.25 Å and 1/3 of the Mn1–Mn2 pairs at 6.78 Å", "energy_meV_per_magnetic_atom": -144}, {"order": "parallel spins", "energy_meV_per_magnetic_atom": 0}]}, "ground_state": {"method": "r²SCAN", "program": "dft", "energy_above_hull_meV_per_atom": 58}, "notes_on_the_results": {"notes": ["By their coarse meshes of k-points, the list's energies can be several meV off.", "Spins are opposed in all of the Mn1–Mn2 pairs at 2.70 Å and in none of the Mn2–Mn2 pairs at 3.24 Å.", "This is the lowest state found from 19 collinear starts. The list's distances and energies, per Mn, are from rougher runs with fewer k-points, on the structure relaxed from parallel spins. With the two compared states relaxed and with the full k-points, this state lies 183 meV per Mn below parallel spins. The list leaves out further states, from −136 up."]}}